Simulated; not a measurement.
{"formula": "Hf4NiGe", "space_group": "I422", "property": "plasma frequency and Fermi velocity", "method": {"name": "r²SCAN", "program": "The DFT code and BoltzTraP2 26.3.1", "known_error": "In our tests on 28 metals, its plasma frequencies missed the measured ones by 13% in the median and were mostly too high, most of all in the magnets Fe and FeSn, at 1.7 and 2.6 times the measured."}, "notes": ["BoltzTraP2 interpolated the bands from 196 irreducible k-points. The sums over the Fermi surface are at 300 K, without spin–orbit coupling. The plasma frequency is Drude's, unscreened. All electrons are taken to have one mean free path λ, which isn't calculated. Correlations that make electrons heavier are left out."], "values": {"plasma_frequency_eV": 3.1, "rms_fermi_velocity_1e5_m_per_s": 2.32, "resistivity_times_mean_free_path_1e-16_ohm_m2": 13.6, "lowest_plasma_frequency_eV": 2.6, "highest_plasma_frequency_eV": 3.91, "resistivity_times_mean_free_path_along_best_axis_1e-16_ohm_m2": 10.4, "resistivity_times_mean_free_path_along_worst_axis_1e-16_ohm_m2": 16.1}, "structure": {"cell": {"a": 6.476, "c": 5.315}, "sites": [["Hf", "8j", 0.3406, 0.8406, 0.25], ["Ni", "2a", 0, 0, 0], ["Ge", "2b", 0, 0, 0.5]], "relaxed_in": "r²SCAN", "starting_structure": "a calculated one from the Alexandria database"}, "ground_state": {"method": "r²SCAN", "program": "dft", "energy_above_hull_meV_per_atom": 54, "magnetic_order": "none"}, "notes_on_the_results": {"notes": ["The plasma frequency is 2.60 eV in the ab plane and 3.91 along c, with a root mean square of 3.10. On their own k-mesh, these sums have 1.27 states per eV and atom at the Fermi level.", "The resistivity times λ is 16.1 × 10⁻¹⁶ Ω m² in the ab plane and 10.4 along c, with a harmonic mean of 13.6."]}, "run_times": {"this_property": ["r²SCAN single point with band energies, 3 runs (6 atoms, 360 k-points): from 21 s (bands at 75 k-points) to 41 s (bands at 320 k-points) on 4 vCPUs (AMD EPYC), summing to 95 s.", "BoltzTraP2, band interpolation and Boltzmann transport, 2 runs (6 atoms, 5 bands): 5 s (75 irreducible k-points) and 5 s (196 irreducible k-points) on 4 vCPUs (AMD EPYC).", "Together these used 7.0 vCPU-minutes."]}}